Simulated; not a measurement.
{"formula": "Fe2Ni3", "space_group": "C2/m", "property": "magnetic moments under pressure", "method": {"name": "r²SCAN, from cells of slightly less and more volume with the shape and atoms relaxed, at 0 K", "program": "dft", "known_error": "In our tests of r²SCAN on three strongly magnetic metals, the net moment's fall with pressure was within 12% of the measured one in two of them, but three times too small in YFe₂, and in 29 crystals whose d ln m/d ln V was 1 or more, another meta-GGA found no magnetic order in half, and typically differed by a factor of two in the rest."}, "notes": ["The remaining notes are on the crystal's structure and ground state.", "r²SCAN puts the magnetic metals Cr, Fe and Co too low in energy beside many of their compounds, so one that has been made can seem unstable, most of all where that element is among its competing phases.", "r²SCAN can give a metal moments that are too large, or that the real one lacks, and can choose the wrong order."], "values": {"log_moment_slope_with_log_volume": 0.48, "hydrostatic_bulk_modulus_GPa": 199}, "structure": {"cell": {"a": 7.859, "b": 3.513, "c": 5.565, "beta": 133.83}, "sites": [["Fe", "4i", 0.4081, 0, 0.2034], ["Ni", "2a", 0, 0, 0], ["Ni", "4i", 0.1996, 0, 0.6023]], "relaxed_in": "r²SCAN", "starting_structure": "a calculated one from the Alexandria database"}, "ground_state": {"method": "r²SCAN", "program": "dft", "energy_above_hull_meV_per_atom": 41, "magnetic_order": "ferromagnetic"}, "notes_on_the_results": {"notes": ["With 2% less and more volume (steps of 0.02 in ln V), and the shape and atoms relaxed, in the same magnetic order, the pressure changes by +4.16 and −3.80 GPa, which is a bulk modulus of 199 GPa. Each 1% of volume changes a by 0.28%, b by 0.35% and c by 0.28%, and the angles too.", "The integral of the spin density's size, which is 1.83 μB per atom, changes by −0.99% when squeezed and by +0.93% when stretched, so d ln m/d ln V is 0.48. The net moment changes by −0.063 and +0.057 μB per formula unit."]}, "run_times": {"this_property": ["r²SCAN relaxation in a fixed cell, 9 runs (5 atoms, 1,620 k-points, spin-polarised): from 21 s (2 steps) to 31 s (3 steps) on 16 vCPUs (AMD EPYC), summing to 3.8 min."]}}